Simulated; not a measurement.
{"formula": "Pt2AuBi4", "space_group": "Fd-3m", "property": "relaxed structure and formation energy", "method": {"name": "r²SCAN+rVV10", "program": "dft"}, "notes": ["A learned potential took the relaxation's first steps, and DFT finished it. No distortion of lower symmetry was looked for, except any that an order of spins or orbitals brings, so the crystal may be unstable against one.", "The hull is built from a list of measured and predicted phases of these elements, in the same method. Most of those were relaxed by a learned potential and then loosely by DFT, which in a few left the potential's cell as it was.", "In our tests the cohesive energies of 22 transition metals missed by 0.4 eV per atom on average, and a compound carries its elements' errors in proportion.", "Without spin–orbit coupling, which lowers free atoms of Tl, Pb, Bi and Po, the cohesive energy is too high.", "The states at the Fermi level are averaged over about 0.1 eV.", "The formation energy is relative to fcc Pt, fcc Au and rhombohedral Bi.", "Our list of phases has no other structure of this formula, so none was compared."], "structure": {"origin_choice": 2, "cell": {"a": 11.581}, "sites": [["Pt", "16c", 0, 0, 0], ["Au", "8b", 0.375, 0.375, 0.375], ["Bi", "32e", 0.2375, 0.2375, 0.2375]], "relaxed_in": "r²SCAN+rVV10", "before_relaxation": {"source": "a calculated one from the Alexandria database", "space_group": "Fd-3m", "origin_choice": 2, "cell": {"a": 11.784}, "sites": [["Pt", "16c", 0, 0, 0], ["Au", "8b", 0.375, 0.375, 0.375], ["Bi", "32e", 0.2363, 0.2363, 0.2363]]}}, "values": {"formation_energy_eV_per_atom": -0.133, "energy_above_hull_meV_per_atom": 102, "cohesive_energy_eV_per_atom": 3.88, "band_gap_eV": 0.0, "states_at_fermi_level_per_eV_per_atom": 0.39, "unenhanced_sommerfeld_coefficient_mJ_per_K2_per_mol_of_atoms": 0.91, "density_g_per_cm3": 12.17, "volume_Å3_per_atom": 27.74, "magnetic_order": "none", "formation_energy_with_spin_orbit_eV_per_atom": -0.057, "band_gap_with_spin_orbit_eV": 0.0, "states_at_fermi_level_with_spin_orbit_per_eV_per_atom": 0.33, "dimensions_of_bonding": 3, "is_polar": false, "nearest_neighbours_Å": {"Au–Bi": 2.76, "Pt–Bi": 2.76}, "neighbours": {"Pt": "6 Bi at 2.76 Å [octahedron, angles 84 to 96°]", "Au": "4 Bi at 2.76 Å [tetrahedron]", "Bi": "1 Au at 2.76 Å and 3 Pt at 2.76 Å"}, "shortest_distances_of_other_pairs_Å": {"Bi–Bi": 3.69}, "lowest_mixture_of_other_formulas": [{"formula": "PtBi2", "space_group": "Pbca", "share_of_atoms": 0.857, "formation_energy_eV_per_atom": -0.274, "structure_is_from": "the Materials Project"}, {"formula": "Au", "share_of_atoms": 0.143}], "energy_above_that_mixture_meV_per_atom": 102}, "notes_on_the_results": {"notes": ["The values with spin–orbit coupling rest on a further run, with no atom moved. All the others leave it out. In our tests on four compounds of Pb, formation energies lay 0.12 eV per atom below measured enthalpies on average without the coupling, and 0.03 below with it. The coupling's change in the states at the Fermi level is only rough, above all near a band's edge, since its tetrahedra aren't corrected for the bands' curvature.", "No lower state came from starting with parallel spins."], "on_the_method": {"known_error": "On compounds with a large volume per atom in our tests, it missed measured formation enthalpies by 0.06 eV per atom and volumes by 1.7% on average. Its competing phases and elements may have used any of our builds. Put on one zero, their energies agreed within 0.13 meV per atom in nine of ten, but about one magnetic run in fifty ended in another state."}}, "run_times": {"relaxation_and_ground_state": ["The learned potential PET-MAD, first guess at the structure, which DFT may not use (14 atoms): 12 s on 4 vCPUs (AMD EPYC).", "r²SCAN+rVV10 single point, 5 runs (14 atoms): from 15 s (5×5×5 k-mesh, light settings) to 40 s (5×5×5 k-mesh, spin-polarised, light settings) on 4 vCPUs (Intel Xeon), summing to 2.5 min.", "r²SCAN+rVV10 relaxation (14 atoms, 5×5×5 k-mesh, 5 steps): 9 s on 16 vCPUs (Intel Xeon).", "r²SCAN+rVV10 single point with band energies (14 atoms, 5×5×5 k-mesh, bands at 29 k-points): 6 s on 16 vCPUs (AMD EPYC).", "r²SCAN+rVV10 single point with density of states (14 atoms, 4×4×4 k-mesh, 8×8×8 k-mesh for the density of states): 10 s on 16 vCPUs (Intel Xeon).", "r²SCAN+rVV10+SOC single point with density of states (14 atoms, 4×4×4 k-mesh, 8×8×8 k-mesh for the density of states): 34 s on 16 vCPUs (Intel Xeon).", "Together these used 26 vCPU-minutes."]}}